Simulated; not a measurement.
{"series": "Ions by the loss of Cl from TiCl₄₋ₙ(NMe2)ₙ, in the gas", "what_changes": "the number of Cl ligands that NMe2 replaces, n", "about": "These values are gathered from the members' own records, and the series may have further members that aren't given here. A pair of members is compared in the methods that have both. The methods disagree on it if two put it in opposite orders, each by more than any stated margin, and it's otherwise too close to tell if one is within that margin. Signs are counted likewise. A percentage is null where the mean size is within the margin. Agreement between methods doesn't show that they're right.", "quantities": [{"quantity": "the threshold at 0 K of dissociative attachment, with the electron on what is lost, in eV", "methods_and_checks": ["A threshold is the least energy that an electron has to bring for the parts at rest, with no barrier or resonance calculated, and a negative one means that the step gives out energy. Single points in PySCF, in a triple-zeta basis with diffuse functions (quadruple zeta for CCSD(T)), on ωB97X-D3(BJ) structures, with a shared spin–orbit shift and, unless the value is vertical, zero-point energy. A member may never have been made. Each ion has the lowest form that any start reached. Other isomers weren't searched for, and may lie lower. Thresholds of attachment aren't checked against measurements."], "members": [{"member": "e⁻ + TiCl4 → TiCl3 + Cl⁻", "note": "ωB97M-V is 0.41 eV from CCSD(T) for this value, so the main value is unsure. CCSD(T) is unsure, since its triples move it by 0.64 eV for this value.", "ωB97M-V": 0.03, "PBE0-D3(BJ)": 0.27, "r²SCAN-D4": 0.58, "B2GP-PLYP-D3(BJ)": 0.51, "CCSD(T)": 0.44}, {"member": "e⁻ + TiCl3(NMe2) → TiCl2(NMe2) + Cl⁻", "note": "ωB97M-V is 0.41 eV from CCSD(T) for this value, so the main value is unsure.", "ωB97M-V": 0.35, "PBE0-D3(BJ)": 0.55, "r²SCAN-D4": 0.81, "B2GP-PLYP-D3(BJ)": 0.81, "CCSD(T)": 0.75}, {"member": "e⁻ + TiCl2(NMe2)2 → TiCl(NMe2)2 + Cl⁻", "ωB97M-V": 0.79, "PBE0-D3(BJ)": 0.95, "r²SCAN-D4": 1.17, "B2GP-PLYP-D3(BJ)": 1.25}], "agreement": {"margin": 0.05, "all methods": {"on_each_member's_sign": {"agree": 2, "disagree": 0, "too_close_to_tell": 1}, "on_each_pair's_order": {"agree": 3, "disagree": 0}}, "PBE0-D3(BJ) against ωB97M-V": {"on_each_member's_sign": {"agree": 2, "disagree": 0, "too_close_to_tell": 1}, "on_each_pair's_order": {"agree": 3, "disagree": 0}, "mean_difference": 0.2, "mean_absolute_difference_as_percent_of_the_mean_size": 51.3, "mean_absolute_difference_in_changes_between_members_as_percent_of_their_mean_size": 10.5}, "r²SCAN-D4 against ωB97M-V": {"on_each_member's_sign": {"agree": 2, "disagree": 0, "too_close_to_tell": 1}, "on_each_pair's_order": {"agree": 3, "disagree": 0}, "mean_difference": 0.463, "mean_absolute_difference_as_percent_of_the_mean_size": 118.8, "mean_absolute_difference_in_changes_between_members_as_percent_of_their_mean_size": 22.4}, "B2GP-PLYP-D3(BJ) against ωB97M-V": {"on_each_member's_sign": {"agree": 2, "disagree": 0, "too_close_to_tell": 1}, "on_each_pair's_order": {"agree": 3, "disagree": 0}, "mean_difference": 0.467, "mean_absolute_difference_as_percent_of_the_mean_size": 119.7, "mean_absolute_difference_in_changes_between_members_as_percent_of_their_mean_size": 2.6}, "CCSD(T) against ωB97M-V": {"on_each_member's_sign": {"agree": 1, "disagree": 0, "too_close_to_tell": 1}, "on_each_pair's_order": {"agree": 1, "disagree": 0}, "mean_difference": 0.405, "mean_absolute_difference_as_percent_of_the_mean_size": 213.2, "mean_absolute_difference_in_changes_between_members_as_percent_of_their_mean_size": 3.1}}}, {"quantity": "the threshold at 0 K of dissociative ionisation, in eV", "methods_and_checks": ["A threshold is the least energy that an electron has to bring for the parts at rest, with no barrier or resonance calculated, and a negative one means that the step gives out energy. Single points in PySCF, in a triple-zeta basis with diffuse functions (quadruple zeta for CCSD(T)), on ωB97X-D3(BJ) structures, with a shared spin–orbit shift and, unless the value is vertical, zero-point energy. A member may never have been made. Each ion has the lowest form that any start reached. Other isomers weren't searched for, and may lie lower. The check that follows covers only the members that are marked as within it. On 16 measured thresholds of dissociative ionisation (of halomethanes, three hydrides and three carbonyls), ωB97M-V is off by a mean of 0.25 eV (2.1%), which passes the limit of 3% that was set beforehand, as do its trends."], "members": [{"member": "e⁻ + TiCl4 → TiCl3⁺ + Cl + 2 e⁻", "ωB97M-V": 12.79, "PBE0-D3(BJ)": 12.77, "r²SCAN-D4": 12.82, "B2GP-PLYP-D3(BJ)": 12.77, "CCSD(T)": 12.82}, {"member": "e⁻ + TiCl3(NMe2) → TiCl2(NMe2)⁺ + Cl + 2 e⁻", "ωB97M-V": 11.71, "PBE0-D3(BJ)": 11.68, "r²SCAN-D4": 11.75, "B2GP-PLYP-D3(BJ)": 11.66, "CCSD(T)": 11.75}, {"member": "e⁻ + TiCl2(NMe2)2 → TiCl(NMe2)2⁺ + Cl + 2 e⁻", "ωB97M-V": 11.04, "PBE0-D3(BJ)": 10.98, "r²SCAN-D4": 11.03, "B2GP-PLYP-D3(BJ)": 10.97}], "agreement": {"margin": 0.05, "all methods": {"on_each_member's_sign": {"agree": 3, "disagree": 0}, "on_each_pair's_order": {"agree": 3, "disagree": 0}}, "PBE0-D3(BJ) against ωB97M-V": {"on_each_member's_sign": {"agree": 3, "disagree": 0}, "on_each_pair's_order": {"agree": 3, "disagree": 0}, "mean_difference": -0.0367, "mean_absolute_difference_as_percent_of_the_mean_size": 0.3, "mean_absolute_difference_in_changes_between_members_as_percent_of_their_mean_size": 2.3}, "r²SCAN-D4 against ωB97M-V": {"on_each_member's_sign": {"agree": 3, "disagree": 0}, "on_each_pair's_order": {"agree": 3, "disagree": 0}, "mean_difference": 0.02, "mean_absolute_difference_as_percent_of_the_mean_size": 0.2, "mean_absolute_difference_in_changes_between_members_as_percent_of_their_mean_size": 2.9}, "B2GP-PLYP-D3(BJ) against ωB97M-V": {"on_each_member's_sign": {"agree": 3, "disagree": 0}, "on_each_pair's_order": {"agree": 3, "disagree": 0}, "mean_difference": -0.0467, "mean_absolute_difference_as_percent_of_the_mean_size": 0.4, "mean_absolute_difference_in_changes_between_members_as_percent_of_their_mean_size": 2.9}, "CCSD(T) against ωB97M-V": {"on_each_member's_sign": {"agree": 2, "disagree": 0}, "on_each_pair's_order": {"agree": 1, "disagree": 0}, "mean_difference": 0.035, "mean_absolute_difference_as_percent_of_the_mean_size": 0.3, "mean_absolute_difference_in_changes_between_members_as_percent_of_their_mean_size": 0.9}}}, {"quantity": "the threshold at 0 K of dissociative attachment, with the electron on what remains, in eV", "methods_and_checks": ["A threshold is the least energy that an electron has to bring for the parts at rest, with no barrier or resonance calculated, and a negative one means that the step gives out energy. Single points in PySCF, in a triple-zeta basis with diffuse functions (quadruple zeta for CCSD(T)), on ωB97X-D3(BJ) structures, with a shared spin–orbit shift and, unless the value is vertical, zero-point energy. A member may never have been made. Each ion has the lowest form that any start reached. Other isomers weren't searched for, and may lie lower. Thresholds of attachment aren't checked against measurements."], "members": [{"member": "e⁻ + TiCl4 → TiCl3⁻ + Cl", "note": "ωB97M-V is 0.57 eV from CCSD(T) for this value, so the main value is unsure. CCSD(T) is unsure, since its triples move it by 1.02 eV for this value.", "ωB97M-V": 1.43, "PBE0-D3(BJ)": 1.76, "r²SCAN-D4": 2.32, "B2GP-PLYP-D3(BJ)": 2.01, "CCSD(T)": 2.0}, {"member": "e⁻ + TiCl3(NMe2) → TiCl2(NMe2)⁻ + Cl", "note": "ωB97M-V is 0.55 eV from CCSD(T) for this value, so the main value is unsure. CCSD(T) is unsure, since its triples move it by 0.89 eV for this value.", "ωB97M-V": 2.68, "PBE0-D3(BJ)": 2.92, "r²SCAN-D4": 3.39, "B2GP-PLYP-D3(BJ)": 3.26, "CCSD(T)": 3.23}, {"member": "e⁻ + TiCl2(NMe2)2 → TiCl(NMe2)2⁻ + Cl", "note": "The singlet of TiCl(NMe2)2⁻ lies too close to its triplet to be sure of its spin.", "ωB97M-V": 3.75, "PBE0-D3(BJ)": 3.89, "r²SCAN-D4": 4.27, "B2GP-PLYP-D3(BJ)": 4.31}], "agreement": {"margin": 0.05, "all methods": {"on_each_member's_sign": {"agree": 3, "disagree": 0}, "on_each_pair's_order": {"agree": 3, "disagree": 0}}, "PBE0-D3(BJ) against ωB97M-V": {"on_each_member's_sign": {"agree": 3, "disagree": 0}, "on_each_pair's_order": {"agree": 3, "disagree": 0}, "mean_difference": 0.237, "mean_absolute_difference_as_percent_of_the_mean_size": 9.0, "mean_absolute_difference_in_changes_between_members_as_percent_of_their_mean_size": 8.2}, "r²SCAN-D4 against ωB97M-V": {"on_each_member's_sign": {"agree": 3, "disagree": 0}, "on_each_pair's_order": {"agree": 3, "disagree": 0}, "mean_difference": 0.707, "mean_absolute_difference_as_percent_of_the_mean_size": 27.0, "mean_absolute_difference_in_changes_between_members_as_percent_of_their_mean_size": 15.9}, "B2GP-PLYP-D3(BJ) against ωB97M-V": {"on_each_member's_sign": {"agree": 3, "disagree": 0}, "on_each_pair's_order": {"agree": 3, "disagree": 0}, "mean_difference": 0.573, "mean_absolute_difference_as_percent_of_the_mean_size": 21.9, "mean_absolute_difference_in_changes_between_members_as_percent_of_their_mean_size": 0.9}, "CCSD(T) against ωB97M-V": {"on_each_member's_sign": {"agree": 2, "disagree": 0}, "on_each_pair's_order": {"agree": 1, "disagree": 0}, "mean_difference": 0.56, "mean_absolute_difference_as_percent_of_the_mean_size": 27.3, "mean_absolute_difference_in_changes_between_members_as_percent_of_their_mean_size": 1.6}}}]}